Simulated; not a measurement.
{"formula": "SrLaAgTe3", "space_group": "Pnma", "property": "band gap", "method": {"name": "HSE06, without phonons or spin–orbit coupling, but for the values that name the coupling", "program": "dft", "known_error": "In our tests on 80 compounds of Cu or Ag, HSE06 missed the measured gap by 0.35 eV on average, and was usually too narrow."}, "notes": ["The change that spin–orbit coupling makes to the gap is from HSE06 made self-consistent with it.", "HSE06's band edges weren't searched for again with the coupling, so its gap with that may really be narrower."], "caution": "The crystal's structure or ground state is in some doubt; see the notes after the results.", "values": {"band_gap_eV": 1.61, "gap_type": "direct", "valence_top_at": "Γ", "conduction_bottom_at": "Γ", "least_direct_gap_eV": 1.61, "band_gap_with_spin_orbit_eV": 1.37, "least_direct_gap_with_spin_orbit_eV": 1.37}, "structure": {"cell": {"a": 11.794, "b": 4.508, "c": 14.778}, "sites": [["Ag", "4c", 0.2365, 0.25, 0.2249], ["Sr", "4c", 0.2761, 0.25, 0.5066], ["La", "4c", 0.0185, 0.25, 0.7431], ["Te", "4c", 0.0477, 0.25, 0.1086], ["Te", "4c", 0.2647, 0.25, 0.8408], ["Te", "4c", 0.4127, 0.25, 0.0992]], "relaxed_in": "r²SCAN+rVV10", "starting_structure": "a calculated one from the Open Quantum Materials Database"}, "ground_state": {"method": "r²SCAN+rVV10", "program": "dft", "energy_above_hull_meV_per_atom": 14, "band_gap_eV": 1.35, "band_gap_with_spin_orbit_eV": 1.15, "magnetic_order": "none"}, "notes_on_the_results": {"notes": ["The remaining notes are on the crystal's structure and ground state.", "The ground state's band edges weren't searched for again with spin–orbit coupling, so its gap with that may be too wide."]}, "run_times": {"this_property": ["HSE06 single point with band energies (24 atoms, 12 k-points, bands at 2 k-points): 51 s on 32 vCPUs (Intel Xeon).", "HSE06 single point (24 atoms, 6 k-points): 31 s on 16 vCPUs (Intel Xeon).", "HSE06+SOC single point (24 atoms, 6 k-points): 2.7 min on 32 vCPUs (Intel Xeon).", "Together these used 2.0 vCPU-hours."]}}